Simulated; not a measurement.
{"formula": "AgGa2AsSe2", "space_group": "I-4m2", "property": "orbital make-up of the electronic states", "method": {"name": "r²SCAN+rVV10, with Löwdin's projections of the states", "program": "our DFT code", "known_error": "In our tests on 61 crystals, our DFT code and VASP agreed within 0.05 eV on a centre and 1 point on a share nine times in ten, but another choice of orbitals often changes a share by 10 to 60% of itself, and typically moves a centre by 0.1 eV, or by 0.3 for an early metal's d and 0.7 for a metal's p."}, "notes": ["Our DFT code projects the states on free atoms' orbitals, made orthogonal by Löwdin's method, and our own script averages over energy, so counts and shares are approximate.", "A shell's centre is the mean energy of the middle 80% of its filled states, over all its element's atoms, and its marks are the means around their 10% and 90% points. Its count includes its share of the bonds, so a formally empty shell has one too.", "Energies are from the valence-band top, and states are counted down to −12 eV, or −17 for Ga 4s, Ga 4p, As 4s, As 4p and Se 4p. A shell may have gaps between its marks, so its centre is a mean and needn't be a level. Weight in a distant band can pull a mark far out, and the centre too.", "The shares of the highest filled and the lowest empty state are means over any states that are degenerate with them. Those within 0.3 eV can differ, since a flatter band nearby can outweigh that state.", "The rest of the states lies in shells that aren't named, such as most elements' outer s, or in no orbital, as between the atoms. Most metals' empty p shells aren't projected on, so their neighbours' counts and shares take in part of that weight.", "These states are calculated without spin–orbit coupling, which would split Se 4p.", "The remaining notes are on the crystal's structure and ground state.", "r²SCAN+rVV10 puts Cu's and Ag's filled d levels too high, so such a compound's gap is typically 0.6 to 1.1 eV too narrow, and can close."], "caution": "Some of these results are doubtful; see the notes after them.", "values": {"filled_shells": {"Ag 4d": {"electrons_per_atom": 9.8, "centre_eV": -3.56, "lower_mark_eV": -4.6, "upper_mark_eV": -1.7}, "Ga 4s": {"electrons_per_atom": 1.0, "centre_eV": -7.49, "lower_mark_eV": -13.2, "upper_mark_eV": -4.2}, "Ga 4p": {"electrons_per_atom": 1.8, "centre_eV": null, "lower_mark_eV": null, "upper_mark_eV": -1.9}, "As 4s": {"electrons_per_atom": 1.4, "centre_eV": -11.27, "lower_mark_eV": -12.9, "upper_mark_eV": -6.5}, "As 4p": {"electrons_per_atom": 3.7, "centre_eV": -3.41, "lower_mark_eV": -6.9, "upper_mark_eV": -1.3}, "Se 4p": {"electrons_per_atom": 4.6, "centre_eV": -3.24, "lower_mark_eV": -5.9, "upper_mark_eV": -0.8}}, "shares_within_0.3_eV_of_the_valence_band_top_percent": {"Se 4p": 63, "Ag 4d": 17, "As 4p": 16, "Ga 4p": 1, "the rest": 2}, "shares_within_0.3_eV_of_the_conduction_band_bottom_percent": {"Ga 4s": 37, "Se 4p": 12, "Ga 4p": 9, "As 4s": 4, "As 4p": 3, "Ag 4d": 2, "the rest": 33}, "shares_of_the_highest_filled_state_percent": {"Se 4p": 59, "As 4p": 23, "Ag 4d": 16, "the rest": 1}, "shares_of_the_lowest_empty_state_percent": {"Ga 4s": 41, "Ga 4p": 8, "As 4s": 6, "Se 4p": 5, "Ag 4d": 1, "the rest": 39}}, "structure": {"cell": {"a": 3.963, "c": 18.236}, "sites": [["Ag", "2a", 0, 0, 0], ["Ga", "4e", 0, 0, 0.3273], ["As", "2c", 0, 0.5, 0.25], ["Se", "4f", 0, 0.5, 0.5946]], "relaxed_in": "r²SCAN+rVV10", "starting_structure": "a calculated one, made by putting other elements into a structure from the Materials Project or the Crystallography Open Database and relaxing it with the learned potential PET-OMat"}, "ground_state": {"method": "r²SCAN+rVV10", "program": "our DFT code", "energy_above_hull_meV_per_atom": 24, "magnetic_order": "none"}, "notes_on_the_results": {"notes": ["Part of Ga 4p lies far down, among the s bands, which pull its lower mark down to −13.1 eV, and can pull its centre too, which comes out at −5.47 eV, so neither is given as a value.", "At the conduction-band bottom the band is so light that few k-points lie near it, so the shares within 0.3 eV of it may be off by 10 points."]}, "run_times": {"this_property": ["Our DFT code, r²SCAN+rVV10 single point with density of states (6 atoms, 8×8×8 k-mesh, 14×14×14 k-mesh for the density of states): 19 s on 16 vCPUs (AMD EPYC)."]}}